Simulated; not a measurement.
{"material": "amorphous Nd₀.₆Ga₀.₄O₀.₉₁N₀.₃₉ on InP", "family": "amorphous insulators on silicon, germanium and other cubic channels", "design": {"channel": "InP", "host": "Nd", "guest": "Ga", "share": 0.4, "nitrogen": 0.3}, "what": "one periodic stack of amorphous Nd₀.₆Ga₀.₄O₀.₉₁N₀.₃₉ and InP(001), with two interfaces", "formula": "Ga26In48Nd39N29O66P40", "method": "A stack is periodic, with two abrupt interfaces on InP(001), and has no native oxide, interlayer, hydrogen or fixed charge. Both of the channel's faces end in In. The insulator has just enough extra anions to take the electrons of the faces' cut bonds. The insulator was melted and quenched between the faces by the learned potential PET-MAD, with every mass set to 25 u, under restraints that keep the channel whole, its back bonds free of anions, the anions apart and the film unpolarised. Then r²SCAN relaxed it for up to about eight steps at one k-point, with the channel's inner planes held, and lined up the two sides by the potentials at their atoms. The insulator's edges are medians over 6 cells of the glass alone, which PET-MAD quenched and r²SCAN relaxed. They are from PBE0 with 1/ε∞ of exact exchange, in one snapshot of PET-MAD's zero-point and 300 K vibrations. The channel's edges are HSE06's at r²SCAN's lattice, with the valence edge raised as spin–orbit coupling raises r²SCAN's. The code is our DFT code, but for the channel's lattice and spin–orbit shift and the glass's ε∞, which are VASP's.", "check_against_measurements": {"summary": "This method failed its check, against internal photoemission from one group on 12 channels and photoemission from seven groups on silicon. Between channels, a change in the insulator's conduction edge over the channel's valence edge was 0.68 eV off (root mean square), where 0.5 was allowed and predicting no change gives 0.70. A change of insulator was 0.69 eV off for electrons, against 0.64, and 0.87 for holes, against 0.92. Without silica, both were about twice as far off as predicting no change. Against internal photoemission, the conduction edges of insulators other than silica lay 0.5 eV too low on silicon, on average, and 0.5 eV too high on germanium. Barriers for holes were 0.7 eV too high on average, and Al₂O₃'s and HfO₂'s on silicon 0.9 to 2.3 eV too high. Nine of the alloy channels weren't compared, SiGe among them. The channel's gap, which the barrier for electrons subtracts, is unchecked, as are the density, the permittivity and the bonds.", "properties": {}}, "known_limit": "Where our DFT code holds a lanthanide's 4f shell in the core, it uses pslibrary's PAW files with an added f projector. That projector was set by agreement with VASP, so a repeat in VASP isn't wholly independent.", "caveats": ["The potential feels no long-range field, and it sets where the ions near the interface end up, and so the interface's dipole. Melting eight pairs again in r²SCAN moved their mean barriers by up to 0.7 eV, and the standard errors leave that out.", "A stack has a gap if r²SCAN gives it over 0.3 eV at its one k-point. The others are averaged in, and the mean is unsound if they are the majority.", "The learned potential treated Nd as La. DFT has Nd with its 4f shell in the core, so the edges leave out any 4f levels.", "By our own rule, a cell is partly crystallised if its cations' strongest Bragg peak is over half a perfect crystal's. Glassy ones have 0.15 to 0.4 of it, and some lie between.", "The hybrid's gaps of these glasses can miss those of real films by about 2 eV either way. Silica's is 9.9 eV against a measured 8.9 (Afanas'ev and Stesmans, 2000)."], "this_stack": {"electron_barrier_ev": 1.246, "hole_barrier_ev": 0.99, "r2scan_gap_at_one_k_point_ev": 1.672}, "mean_of_all_stacks": {"electron_barrier_ev": 1.635, "hole_barrier_ev": 0.602, "percent_with_a_gap": 70.0}, "partly_crystallised": false, "strongest_bragg_peak_of_the_cations": 0.194, "mean_atom_of_the_channel_faces": {"bonds_to_insulator_anions": 2.125, "bonds_to_insulator_cations": 0.188, "bonds_along_the_face": 0.0, "share_with_under_four_bonds": 0.0}, "largest_force_left_ev_angstrom": 0.922, "quench_ps": 14.4, "structure_from_learned_potential": {"lattice_angstrom": [[11.81, 0.0, 0.0], [0.0, 11.81, 0.0], [0.0, 0.0, 35.069]], "sites_fractional": [["In", 0.977, 0.9663, 0.4159], ["In", 0.2636, 0.2983, 0.4151], ["In", 0.0122, 0.5177, 0.4216], ["In", 0.2377, 0.7354, 0.4198], ["In", 0.5207, 0.0404, 0.4232], ["In", 0.7442, 0.2529, 0.4208], ["In", 0.4861, 0.4962, 0.4335], ["In", 0.727, 0.7663, 0.4202], ["P", 0.1181, 0.3906, 0.3742], ["P", 0.3724, 0.139, 0.3803], ["P", 0.1275, 0.8701, 0.3767], ["P", 0.3842, 0.6235, 0.381], ["P", 0.6198, 0.3868, 0.3827], ["P", 0.8781, 0.1297, 0.3808], ["P", 0.615, 0.8953, 0.3769], ["P", 0.8634, 0.6292, 0.383], ["In", 0.0013, 0.2518, 0.3361], ["In", 0.2545, 0.0054, 0.3374], ["In", 0.9943, 0.7444, 0.3371], ["In", 0.2581, 0.5077, 0.3359], ["In", 0.5044, 0.2562, 0.3376], ["In", 0.7523, 0.004, 0.3362], ["In", 0.5002, 0.7529, 0.3375], ["In", 0.7488, 0.5014, 0.3382], ["P", 0.125, 0.125, 0.2947], ["P", 0.375, 0.375, 0.2947], ["P", 0.125, 0.625, 0.2947], ["P", 0.375, 0.875, 0.2947], ["P", 0.625, 0.125, 0.2947], ["P", 0.875, 0.375, 0.2947], ["P", 0.625, 0.625, 0.2947], ["P", 0.875, 0.875, 0.2947], ["In", 0.0, 0.0, 0.2526], ["In", 0.25, 0.25, 0.2526], ["In", 0.0, 0.5, 0.2526], ["In", 0.25, 0.75, 0.2526], ["In", 0.5, 0.0, 0.2526], ["In", 0.75, 0.25, 0.2526], ["In", 0.5, 0.5, 0.2526], ["In", 0.75, 0.75, 0.2526], ["P", 0.125, 0.375, 0.2105], ["P", 0.375, 0.125, 0.2105], ["P", 0.125, 0.875, 0.2105], ["P", 0.375, 0.625, 0.2105], ["P", 0.625, 0.375, 0.2105], ["P", 0.875, 0.125, 0.2105], ["P", 0.625, 0.875, 0.2105], ["P", 0.875, 0.625, 0.2105], ["In", 0.0, 0.25, 0.1684], ["In", 0.25, 0.0, 0.1684], ["In", 0.0, 0.75, 0.1684], ["In", 0.25, 0.5, 0.1684], ["In", 0.5, 0.25, 0.1684], ["In", 0.75, 0.0, 0.1684], ["In", 0.5, 0.75, 0.1684], ["In", 0.75, 0.5, 0.1684], ["P", 0.125, 0.125, 0.1263], ["P", 0.375, 0.375, 0.1263], ["P", 0.125, 0.625, 0.1263], ["P", 0.375, 0.875, 0.1263], ["P", 0.625, 0.125, 0.1263], ["P", 0.875, 0.375, 0.1263], ["P", 0.625, 0.625, 0.1263], ["P", 0.875, 0.875, 0.1263], ["In", 0.0028, 0.0013, 0.0818], ["In", 0.2531, 0.245, 0.0832], ["In", 0.9989, 0.5022, 0.0847], ["In", 0.2544, 0.747, 0.0858], ["In", 0.4952, 0.0022, 0.0829], ["In", 0.7523, 0.2505, 0.0841], ["In", 0.5084, 0.493, 0.0854], ["In", 0.7481, 0.7556, 0.0833], ["P", 0.1268, 0.3763, 0.0428], ["P", 0.3737, 0.1228, 0.0371], ["P", 0.1508, 0.8807, 0.0414], ["P", 0.3829, 0.6179, 0.0457], ["P", 0.6415, 0.3853, 0.0402], ["P", 0.8769, 0.1359, 0.0374], ["P", 0.6172, 0.8765, 0.0372], ["P", 0.8888, 0.6426, 0.0435], ["In", 0.9735, 0.3018, 0.9982], ["In", 0.3038, 0.9392, 0.9888], ["In", 0.0578, 0.7326, 0.0017], ["In", 0.2617, 0.497, 0.0025], ["In", 0.5034, 0.2667, 0.0021], ["In", 0.7158, 0.0393, 0.0007], ["In", 0.511, 0.7152, 0.9989], ["In", 0.7704, 0.5182, 0.9994], ["N", 0.2429, 0.8268, 0.8884], ["Ga", 0.2399, 0.9775, 0.9109], ["O", 0.0924, 0.3574, 0.751], ["O", 0.5297, 0.3196, 0.7108], ["O", 0.6784, 0.0154, 0.8021], ["Nd", 0.6083, 0.3009, 0.5023], ["O", 0.6168, 0.1663, 0.4492], ["Nd", 0.4191, 0.7694, 0.5858], ["Ga", 0.9153, 0.6877, 0.6906], ["Nd", 0.5906, 0.983, 0.5292], ["N", 0.4633, 0.9589, 0.8459], ["N", 0.2401, 0.2023, 0.8003], ["Nd", 0.2556, 0.012, 0.4794], ["O", 0.3748, 0.7769, 0.7965], ["O", 0.6974, 0.5226, 0.7309], ["Nd", 0.3666, 0.4872, 0.6137], ["Nd", 0.0753, 0.1252, 0.7473], ["O", 0.5585, 0.6354, 0.5843], ["Ga", 0.6986, 0.838, 0.6907], ["Ga", 0.8556, 0.3365, 0.6074], ["Ga", 0.4577, 0.8117, 0.4752], ["Ga", 0.6531, 0.2849, 0.6801], ["Nd", 0.6977, 0.5547, 0.6209], ["Nd", 0.0485, 0.5779, 0.6081], ["O", 0.0829, 0.7187, 0.8301], ["N", 0.5153, 0.2034, 0.7902], ["O", 0.313, 0.386, 0.6796], ["O", 0.5334, 0.3896, 0.9063], ["Nd", 0.0484, 0.0593, 0.5755], ["N", 0.5915, 0.7775, 0.7264], ["Nd", 0.3499, 0.1702, 0.5725], ["Ga", 0.855, 0.8866, 0.7608], ["N", 0.3736, 0.3727, 0.9756], ["O", 0.1784, 0.6098, 0.7719], ["Ga", 0.553, 0.0867, 0.826], ["O", 0.935, 0.7655, 0.7379], ["O", 0.8359, 0.6519, 0.499], ["N", 0.3065, 0.7646, 0.4736], ["O", 0.7874, 0.9586, 0.9539], ["O", 0.6327, 0.6154, 0.8113], ["O", 0.7937, 0.3828, 0.7796], ["Nd", 0.3608, 0.2187, 0.74], ["Nd", 0.4002, 0.8345, 0.7189], ["O", 0.7398, 0.8525, 0.5432], ["Ga", 0.8017, 0.1489, 0.5595], ["O", 0.0339, 0.2705, 0.5388], ["Ga", 0.0913, 0.5684, 0.8142], ["Nd", 0.6329, 0.0927, 0.741], ["Ga", 0.1912, 0.0935, 0.8359], ["O", 0.4042, 0.4851, 0.7488], ["O", 0.6329, 0.132, 0.6693], ["N", 0.5904, 0.1553, 0.8742], ["Nd", 0.598, 0.8224, 0.8119], ["N", 0.9443, 0.5193, 0.8181], ["O", 0.9836, 0.2058, 0.6933], ["O", 0.8856, 0.073, 0.524], ["O", 0.5023, 0.7964, 0.5279], ["O", 0.0857, 0.5107, 0.5436], ["O", 0.2089, 0.5696, 0.6434], ["O", 0.5776, 0.4925, 0.4845], ["Ga", 0.6229, 0.6322, 0.7024], ["Nd", 0.4187, 0.2775, 0.8516], ["Nd", 0.904, 0.3737, 0.7211], ["N", 0.1969, 0.4539, 0.831], ["O", 0.2011, 0.1054, 0.6189], ["N", 0.7638, 0.6977, 0.6724], ["Nd", 0.5426, 0.9877, 0.9082], ["Ga", 0.0976, 0.848, 0.8595], ["O", 0.2204, 0.1618, 0.7043], ["Ga", 0.8353, 0.7969, 0.8563], ["Nd", 0.6479, 0.6561, 0.5205], ["O", 0.1478, 0.9525, 0.9559], ["O", 0.2269, 0.3452, 0.5939], ["Nd", 0.3574, 0.577, 0.804], ["O", 0.0537, 0.2089, 0.9547], ["N", 0.3344, 0.5725, 0.9027], ["N", 0.4638, 0.9713, 0.4734], ["O", 0.3752, 0.8644, 0.6527], ["N", 0.9495, 0.9037, 0.8741], ["Ga", 0.3278, 0.8793, 0.8362], ["N", 0.7994, 0.8072, 0.8035], ["Nd", 0.1852, 0.5443, 0.7091], ["Nd", 0.773, 0.765, 0.9388], ["O", 0.4806, 0.3271, 0.594], ["Ga", 0.9015, 0.5363, 0.8703], ["O", 0.4596, 0.9896, 0.5798], ["O", 0.9432, 0.004, 0.7778], ["O", 0.9509, 0.702, 0.9543], ["O", 0.1179, 0.6323, 0.4479], ["O", 0.7792, 0.9507, 0.719], ["O", 0.9968, 0.8683, 0.5639], ["N", 0.9046, 0.4405, 0.9661], ["Nd", 0.149, 0.2617, 0.6536], ["Nd", 0.0245, 0.2812, 0.8906], ["O", 0.053, 0.0063, 0.467], ["O", 0.3087, 0.6246, 0.5639], ["O", 0.6482, 0.6334, 0.9705], ["N", 0.7537, 0.4002, 0.5637], ["Nd", 0.5054, 0.013, 0.6443], ["O", 0.225, 0.744, 0.7112], ["Nd", 0.9898, 0.2067, 0.4805], ["Nd", 0.859, 0.0571, 0.835], ["Nd", 0.2377, 0.587, 0.5016], ["O", 0.9728, 0.9715, 0.6378], ["Nd", 0.973, 0.0156, 0.9342], ["O", 0.7981, 0.3002, 0.4754], ["O", 0.458, 0.0306, 0.7175], ["O", 0.8759, 0.1545, 0.8963], ["Ga", 0.6356, 0.3042, 0.5904], ["O", 0.2061, 0.2093, 0.4641], ["O", 0.2186, 0.065, 0.5372], ["Nd", 0.1444, 0.8908, 0.663], ["O", 0.9753, 0.4079, 0.6316], ["O", 0.6779, 0.9147, 0.6442], ["Nd", 0.7029, 0.2613, 0.913], ["N", 0.1637, 0.6161, 0.9675], ["O", 0.489, 0.4388, 0.8292], ["O", 0.2708, 0.3429, 0.9024], ["N", 0.8881, 0.1783, 0.6028], ["N", 0.8002, 0.4022, 0.8701], ["Ga", 0.2763, 0.7047, 0.9283], ["O", 0.977, 0.5543, 0.7087], ["O", 0.0029, 0.4083, 0.4662], ["Nd", 0.1226, 0.8069, 0.7672], ["N", 0.5164, 0.5619, 0.6679], ["N", 0.9907, 0.2458, 0.8224], ["O", 0.8487, 0.8752, 0.4417], ["Nd", 0.8509, 0.8234, 0.6079], ["Nd", 0.253, 0.2035, 0.9531], ["O", 0.0503, 0.5005, 0.8992], ["O", 0.6185, 0.1591, 0.9693], ["O", 0.0085, 0.7396, 0.6515], ["Nd", 0.8123, 0.6188, 0.7768], ["N", 0.6463, 0.1682, 0.5581], ["Ga", 0.8803, 0.3658, 0.822], ["N", 0.1619, 0.1086, 0.8885], ["Ga", 0.2113, 0.4837, 0.8835], ["Ga", 0.1302, 0.3238, 0.8025], ["O", 0.4172, 0.2245, 0.5121], ["O", 0.3803, 0.7829, 0.963], ["O", 0.8587, 0.636, 0.5905], ["Ga", 0.3988, 0.4408, 0.9281], ["N", 0.1833, 0.9411, 0.8201], ["N", 0.7126, 0.3512, 0.6377], ["Nd", 0.8954, 0.4747, 0.5177], ["Nd", 0.9041, 0.85, 0.5068], ["Ga", 0.2977, 0.315, 0.4951], ["N", 0.3645, 0.0384, 0.9403], ["O", 0.7546, 0.2405, 0.7189], ["Nd", 0.6007, 0.3966, 0.7734], ["Ga", 0.0162, 0.5534, 0.9496], ["N", 0.3352, 0.419, 0.4544], ["O", 0.6816, 0.8494, 0.8787], ["Nd", 0.8426, 0.0952, 0.6635], ["N", 0.8106, 0.6573, 0.8825], ["Nd", 0.6335, 0.5374, 0.8711], ["Ga", 0.1569, 0.3647, 0.546], ["O", 0.5941, 0.735, 0.4586], ["O", 0.1218, 0.9516, 0.7211], ["Ga", 0.4461, 0.4538, 0.698]]}, "structure_after_r2scan": {"lattice_angstrom": [[11.81, 0.0, 0.0], [0.0, 11.81, 0.0], [0.0, 0.0, 35.069]], "sites_fractional": [["In", 0.9748, 0.9637, 0.416], ["In", 0.2517, 0.2931, 0.4148], ["In", 0.0023, 0.5128, 0.4278], ["In", 0.2322, 0.7282, 0.4215], ["In", 0.5099, 0.0416, 0.4261], ["In", 0.7378, 0.2414, 0.4201], ["In", 0.4899, 0.4876, 0.4353], ["In", 0.722, 0.7658, 0.4216], ["P", 0.1071, 0.3924, 0.3764], ["P", 0.3685, 0.1392, 0.38], ["P", 0.1259, 0.8652, 0.3776], ["P", 0.3824, 0.618, 0.3833], ["P", 0.6197, 0.3837, 0.3829], ["P", 0.8755, 0.1245, 0.3801], ["P", 0.6088, 0.8959, 0.3787], ["P", 0.8606, 0.6268, 0.3854], ["In", 0.9983, 0.249, 0.3363], ["In", 0.2512, 0.0019, 0.3376], ["In", 0.9915, 0.7408, 0.338], ["In", 0.255, 0.5047, 0.3372], ["In", 0.5032, 0.2546, 0.3376], ["In", 0.7482, 0.9996, 0.3365], ["In", 0.4976, 0.7503, 0.3387], ["In", 0.7487, 0.5008, 0.3388], ["P", 0.125, 0.125, 0.2947], ["P", 0.375, 0.375, 0.2947], ["P", 0.125, 0.625, 0.2947], ["P", 0.375, 0.875, 0.2947], ["P", 0.625, 0.125, 0.2947], ["P", 0.875, 0.375, 0.2947], ["P", 0.625, 0.625, 0.2947], ["P", 0.875, 0.875, 0.2947], ["In", 0.0, 0.0, 0.2526], ["In", 0.25, 0.25, 0.2526], ["In", 0.0, 0.5, 0.2526], ["In", 0.25, 0.75, 0.2526], ["In", 0.5, 0.0, 0.2526], ["In", 0.75, 0.25, 0.2526], ["In", 0.5, 0.5, 0.2526], ["In", 0.75, 0.75, 0.2526], ["P", 0.125, 0.375, 0.2105], ["P", 0.375, 0.125, 0.2105], ["P", 0.125, 0.875, 0.2105], ["P", 0.375, 0.625, 0.2105], ["P", 0.625, 0.375, 0.2105], ["P", 0.875, 0.125, 0.2105], ["P", 0.625, 0.875, 0.2105], ["P", 0.875, 0.625, 0.2105], ["In", 0.0, 0.25, 0.1684], ["In", 0.25, 0.0, 0.1684], ["In", 0.0, 0.75, 0.1684], ["In", 0.25, 0.5, 0.1684], ["In", 0.5, 0.25, 0.1684], ["In", 0.75, 0.0, 0.1684], ["In", 0.5, 0.75, 0.1684], ["In", 0.75, 0.5, 0.1684], ["P", 0.125, 0.125, 0.1263], ["P", 0.375, 0.375, 0.1263], ["P", 0.125, 0.625, 0.1263], ["P", 0.375, 0.875, 0.1263], ["P", 0.625, 0.125, 0.1263], ["P", 0.875, 0.375, 0.1263], ["P", 0.625, 0.625, 0.1263], ["P", 0.875, 0.875, 0.1263], ["In", 0.0015, 0.0015, 0.0816], ["In", 0.2535, 0.2447, 0.0823], ["In", 0.9969, 0.5053, 0.0832], ["In", 0.2564, 0.7432, 0.0849], ["In", 0.4951, 0.0023, 0.0823], ["In", 0.751, 0.2509, 0.0831], ["In", 0.5099, 0.4912, 0.0842], ["In", 0.7511, 0.7522, 0.0817], ["P", 0.1258, 0.376, 0.0425], ["P", 0.3702, 0.1183, 0.0369], ["P", 0.1451, 0.8739, 0.0415], ["P", 0.383, 0.6136, 0.0437], ["P", 0.6401, 0.3826, 0.0376], ["P", 0.8746, 0.1327, 0.0371], ["P", 0.6156, 0.875, 0.0373], ["P", 0.8939, 0.647, 0.0408], ["In", 0.9758, 0.2929, 0.9979], ["In", 0.2897, 0.9256, 0.9894], ["In", 0.0633, 0.7492, 0.9895], ["In", 0.2603, 0.4921, 0.9999], ["In", 0.4977, 0.2593, 0.0008], ["In", 0.7196, 0.0292, 0.9985], ["In", 0.5123, 0.7153, 0.9974], ["In", 0.7764, 0.519, 0.9981], ["N", 0.2431, 0.8096, 0.8849], ["Ga", 0.2275, 0.9548, 0.9105], ["O", 0.071, 0.3424, 0.753], ["O", 0.5204, 0.3017, 0.7072], ["O", 0.6825, 0.0114, 0.806], ["Nd", 0.6315, 0.2969, 0.5056], ["O", 0.6007, 0.1753, 0.4502], ["Nd", 0.4207, 0.753, 0.5883], ["Ga", 0.9185, 0.6653, 0.6882], ["Nd", 0.5785, 0.9775, 0.5331], ["N", 0.4544, 0.9588, 0.8446], ["N", 0.2351, 0.1899, 0.7985], ["Nd", 0.2448, 0.9874, 0.4832], ["O", 0.3909, 0.766, 0.7957], ["O", 0.69, 0.5227, 0.7298], ["Nd", 0.3749, 0.4735, 0.6123], ["Nd", 0.0703, 0.118, 0.7458], ["O", 0.5667, 0.6271, 0.5833], ["Ga", 0.7133, 0.8202, 0.6857], ["Ga", 0.8587, 0.3179, 0.6042], ["Ga", 0.4495, 0.8103, 0.4773], ["Ga", 0.6552, 0.2681, 0.68], ["Nd", 0.7035, 0.5375, 0.618], ["Nd", 0.0552, 0.5755, 0.6134], ["O", 0.0405, 0.7157, 0.8287], ["N", 0.5147, 0.1885, 0.786], ["O", 0.3013, 0.3749, 0.6801], ["O", 0.5487, 0.3981, 0.9108], ["Nd", 0.0514, 0.0441, 0.5756], ["N", 0.5788, 0.7724, 0.7098], ["Nd", 0.3495, 0.15, 0.579], ["Ga", 0.8532, 0.8691, 0.7597], ["N", 0.3658, 0.3604, 0.9725], ["O", 0.1791, 0.6132, 0.7721], ["Ga", 0.5499, 0.0806, 0.8254], ["O", 0.927, 0.7339, 0.7381], ["O", 0.8275, 0.6559, 0.4999], ["N", 0.2977, 0.7624, 0.4763], ["O", 0.8054, 0.9387, 0.9566], ["O", 0.6133, 0.6176, 0.8121], ["O", 0.7826, 0.3881, 0.7814], ["Nd", 0.3671, 0.1908, 0.7364], ["Nd", 0.3981, 0.8291, 0.7209], ["O", 0.7317, 0.8539, 0.5435], ["Ga", 0.8031, 0.1272, 0.559], ["O", 0.0603, 0.2388, 0.5398], ["Ga", 0.0871, 0.562, 0.8111], ["Nd", 0.6387, 0.0761, 0.7416], ["Ga", 0.1885, 0.0784, 0.8343], ["O", 0.4044, 0.4855, 0.7446], ["O", 0.6441, 0.1137, 0.671], ["N", 0.5609, 0.1579, 0.8738], ["Nd", 0.6024, 0.8143, 0.8256], ["N", 0.9413, 0.5086, 0.8159], ["O", 0.9734, 0.2035, 0.6926], ["O", 0.8919, 0.0634, 0.5225], ["O", 0.492, 0.7923, 0.5302], ["O", 0.0922, 0.5044, 0.5467], ["O", 0.2227, 0.5662, 0.6425], ["O", 0.5794, 0.4853, 0.4871], ["Ga", 0.6159, 0.619, 0.6956], ["Nd", 0.404, 0.2673, 0.8424], ["Nd", 0.8989, 0.366, 0.7228], ["N", 0.1971, 0.4474, 0.8273], ["O", 0.1951, 0.0987, 0.6202], ["N", 0.7694, 0.6764, 0.6675], ["Nd", 0.5157, 0.9885, 0.9078], ["Ga", 0.1014, 0.8404, 0.8561], ["O", 0.2128, 0.1475, 0.7046], ["Ga", 0.8809, 0.7686, 0.8477], ["Nd", 0.6392, 0.658, 0.5201], ["O", 0.1282, 0.9026, 0.9536], ["O", 0.2436, 0.3294, 0.5913], ["Nd", 0.3684, 0.5687, 0.8008], ["O", 0.0513, 0.1967, 0.9528], ["N", 0.3335, 0.5584, 0.9005], ["N", 0.4537, 0.9703, 0.4763], ["O", 0.3661, 0.8562, 0.6529], ["N", 0.953, 0.8965, 0.8722], ["Ga", 0.3297, 0.8677, 0.8331], ["N", 0.7945, 0.7996, 0.8033], ["Nd", 0.1932, 0.5422, 0.7077], ["Nd", 0.765, 0.7586, 0.9322], ["O", 0.4838, 0.3037, 0.6017], ["Ga", 0.9021, 0.5253, 0.8692], ["O", 0.4659, 0.9824, 0.5867], ["O", 0.9501, 0.9815, 0.7768], ["O", 0.9435, 0.6867, 0.9495], ["O", 0.1172, 0.6241, 0.4512], ["O", 0.7803, 0.9338, 0.7179], ["O", 0.9994, 0.8561, 0.5603], ["N", 0.9075, 0.4306, 0.9655], ["Nd", 0.1497, 0.2509, 0.6556], ["Nd", 0.9909, 0.2758, 0.8923], ["O", 0.0521, 0.0091, 0.4664], ["O", 0.3182, 0.6094, 0.5636], ["O", 0.6551, 0.6392, 0.9705], ["N", 0.7532, 0.3881, 0.5629], ["Nd", 0.5274, 0.9757, 0.6484], ["O", 0.2226, 0.7397, 0.7104], ["Nd", 0.9891, 0.2029, 0.4824], ["Nd", 0.866, 0.0434, 0.8331], ["Nd", 0.2397, 0.5817, 0.5027], ["O", 0.9781, 0.9573, 0.6343], ["Nd", 0.9697, 0.0052, 0.9306], ["O", 0.8033, 0.2735, 0.474], ["O", 0.4595, 0.0204, 0.7173], ["O", 0.8566, 0.1387, 0.8959], ["Ga", 0.6364, 0.2848, 0.5931], ["O", 0.2203, 0.1946, 0.4662], ["O", 0.2291, 0.0408, 0.5419], ["Nd", 0.1523, 0.8825, 0.6623], ["O", 0.004, 0.3829, 0.6136], ["O", 0.7117, 0.9069, 0.6401], ["Nd", 0.6864, 0.2475, 0.9114], ["N", 0.1635, 0.6108, 0.9641], ["O", 0.494, 0.4242, 0.8246], ["O", 0.2847, 0.3291, 0.8964], ["N", 0.892, 0.1615, 0.6011], ["N", 0.807, 0.3864, 0.8714], ["Ga", 0.2765, 0.691, 0.9256], ["O", 0.9929, 0.5252, 0.6928], ["O", 0.9956, 0.4103, 0.4748], ["Nd", 0.1114, 0.8023, 0.7633], ["N", 0.5176, 0.535, 0.6619], ["N", 0.9857, 0.233, 0.8239], ["O", 0.8454, 0.8751, 0.4421], ["Nd", 0.8629, 0.8086, 0.6066], ["Nd", 0.2473, 0.1983, 0.9448], ["O", 0.0495, 0.483, 0.8977], ["O", 0.6157, 0.1456, 0.9666], ["O", 0.0119, 0.7339, 0.6509], ["Nd", 0.7897, 0.6072, 0.7796], ["N", 0.6503, 0.1565, 0.5576], ["Ga", 0.8786, 0.3557, 0.8205], ["N", 0.1557, 0.089, 0.8872], ["Ga", 0.2124, 0.4692, 0.8801], ["Ga", 0.1245, 0.3124, 0.8031], ["O", 0.4291, 0.2267, 0.5214], ["O", 0.3734, 0.7729, 0.9624], ["O", 0.87, 0.6139, 0.5868], ["Ga", 0.4023, 0.4308, 0.9256], ["N", 0.1844, 0.9251, 0.8161], ["N", 0.7254, 0.3365, 0.6385], ["Nd", 0.8951, 0.4976, 0.5261], ["Nd", 0.89, 0.8574, 0.5072], ["Ga", 0.336, 0.2824, 0.4878], ["N", 0.342, 0.0228, 0.9419], ["O", 0.7361, 0.2424, 0.7257], ["Nd", 0.5963, 0.3753, 0.7671], ["Ga", 0.0167, 0.5437, 0.9481], ["N", 0.3325, 0.4109, 0.457], ["O", 0.6321, 0.8359, 0.8897], ["Nd", 0.8491, 0.0772, 0.6606], ["N", 0.8066, 0.6497, 0.8754], ["Nd", 0.6386, 0.514, 0.867], ["Ga", 0.1151, 0.3589, 0.5646], ["O", 0.5859, 0.7342, 0.4599], ["O", 0.1092, 0.943, 0.7188], ["Ga", 0.4415, 0.4367, 0.6947]]}, "definitions": "The barrier for holes is the channel's valence edge less the insulator's, and that for electrons is the insulator's conduction edge less the channel's. By our own rule, the glass's valence edge passes over one filled level for every 20 anions, which in oxides usually puts it 0.2 to 0.7 eV under the highest, and with nitrogen can put it further. Its conduction edge passes over up to as many empty levels that are spread over fewer than ten atoms.", "run_times": ["r²SCAN and HSE06 on the channel's crystal in our DFT code (8 atoms): 28 s on 16 vCPUs (AMD EPYC).", "melt, quench and vibrations of the glass with PET-MAD, 6 runs (104 atoms): 2,461 to 2,676 s each on 4 vCPUs (AMD EPYC).", "r²SCAN relaxation of the glass in our DFT code, 6 runs (104 atoms): 137 to 1,265 s each on 16 vCPUs (AMD EPYC, Intel Xeon).", "levels of the glass in our DFT code, once with HSE06 and twice with dielectric-dependent PBE0, 6 runs (104 atoms): 295 to 627 s each on 16 vCPUs (AMD EPYC, Intel Xeon).", "melt and quench of the insulator on the channel with PET-MAD, 10 runs (248 atoms): 745 to 1,504 s each on 16 vCPUs (AMD EPYC, Intel Xeon).", "r²SCAN relaxation of the stack in our DFT code, 10 runs (248 atoms): 373 to 934 s each on 16 vCPUs (AMD EPYC, Intel Xeon)."]}